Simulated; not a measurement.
{"step": "Rh(EtCp)(cod)* → Rh(cod)* + (EtCp)*", "abbreviations": {"EtCp": "ethylcyclopentadienyl, C7H9", "cod": "1,5-cyclooctadiene, C8H12"}, "face": "Rh(211)", "about": "Part of a network of reactions for the thermal atomic layer deposition of Rh on itself. The slab was cut from the crystal at rev-vdW-DF2's lattice (a = 3.811 Å), and is 8.4 Å thick, with its lowest 50% of atoms held. It has (111) terraces three atoms wide, between (100) steps. In rev-vdW-DF2's tests of this slab with Cl, CO and an adatom, a finer k-mesh than the energies' moved an energy of adsorption by up to 0.02 eV (1.3%), a wider cell (where the site was the same) by 0.006 eV (0.4%), and more held layers by 0.03 eV (1.7%), where the percentages are of those energies' mean size. The clean slab has no moment in rev-vdW-DF2, but r²SCAN+rVV10 has a magnetic state that is 2 meV an atom lower, which isn't used.", "method": "Plane-wave PAW DFT in our DFT code. rev-vdW-DF2 made the structures and vibrations, from starts that learned potentials proposed, and r²SCAN+rVV10, optB88-vdW and RPBE are single points on those structures. optB88-vdW is close kin to rev-vdW-DF2, so their agreement shows little, and RPBE has no dispersion, so it binds large fragments too weakly. A star marks what is adsorbed. Each fragment is alone in its cell on a clean face, where a film that grows is crowded and rough. Energies are electronic, with no zero-point energy unless they say so. The slab is Rh120, with its lowest 60 atoms held, in a cell of 1.78 nm² by 27.5 Å, with a dipole correction. Its k-mesh is 2×2 shifted for structures and 2×2 shifted for energies, which are extrapolated from a Gaussian smearing of 0.2 eV. Each energy had a search for lower electronic states. rev-vdW-DF2's also tested for a magnet, and the other methods have spin only where it found one. Wavenumbers are with the slab held still, so by the reduced mass the stretch of a bond to one of its atoms is too low, by up to about half where that atom is much the lighter. Reactants and products are each at their lowest found, and apart, from runs that aren't among those timed here. For a metal complex that any cycle doses, a whole silane, H2, O2, O3 and N2O, that is only among the forms in which it lands from the gas. Free molecules and solids were relaxed in rev-vdW-DF2 too, in cells and meshes of their own, and each method has one cutoff for them and the slab. Atoms count as bonded within 1.22 times the sum of their covalent radii plus 0.1 Å, and hollows of different stacking aren't told apart.", "search": "The learned potential PET-MAD began 32 scans, and refined the lowest, which it also tried at 24 other places. Another learned potential climbed from 32 copies of the lowest tops. A second search began from a low pose of Rh(EtCp)(cod)* that DFT had relaxed. DFT tried 3 of the lowest paths, and a lower one may exist. Moves between sites and conformers are taken to be faster than the step. One calculator jumped between all these structures, which is the likely cause of any warning on its trajectory's energy.", "known_errors": ["Against 15 barriers of small molecules on Ru, Rh, Ir and NiAl, derived from measurements (three are those of functionals that match molecular beams, one of them RPBE), the mean absolute error was 0.41 eV (46% of the mean size) in rev-vdW-DF2, 0.50 (55%) in r²SCAN+rVV10, 0.35 (39%) in optB88-vdW and 0.16 (18%) in RPBE. On average rev-vdW-DF2 put the 7 from the gas 0.56 eV (77%) too low, the 5 splittings on the surface 0.29 eV (31%) too low and the 3 recombinations 0.28 eV (22%) too high. In rev-vdW-DF2, 29 differences between them of over 0.2 eV (0.87 on average) were 58% off, and 86% had the right sign. So rev-vdW-DF2 missed our pass mark (0.2 eV and 25%, with differences under 50% off and 85% right in sign). RPBE met it. Trends between faces are barely tested. No measured case had a halogen, a precursor or a large ligand, or was on Mo or a silicide.", "In all 26 whole reactions that were checked against tabulated enthalpies (of metal halides, carbonyls and RuO₄), all four methods put the way from the gaseous precursor to the film too far uphill, by a mean 1.6 to 1.9 eV a molecule (47% to 57% of the mean size). Their spread doesn't show this error, and how it's shared among the steps is unknown.", "A random 162 steps were searched again on PET-MAD alone, about three times as hard and from another seed. In rev-vdW-DF2 its top was over 0.1 eV lower (about 14% of a typical barrier) in 24, and that much higher in 11. Only 10 of the lower ones were converged saddles that lead to the products, and those were at most 0.5 eV lower.", "As a test of the program alone, VASP made r²SCAN+rVV10 single points on the same structures for 1099 steps of smaller fragments without spin. Its barriers differed from our DFT code's by a mean 0.004 eV (0.6% of their mean size), and by at most 0.03."], "outcome": "The top is a saddle that was converged on DFT's forces, with a negative curvature along its mode. DFT relaxations from its two sides gave the structures before and after it. Those could stop at 0.05 eV/Å, so either may be a shelf and no true minimum.", "top_above_the_reactants_eV": {"rev-vdW-DF2": 0.45, "r²SCAN+rVV10": 0.51, "optB88-vdW": 0.47, "RPBE": 0.39, "range": "0.12 eV, 26% of their mean size (0.06 eV without RPBE)"}, "top_above_the_free_molecule_eV": {"rev-vdW-DF2": -2.79, "r²SCAN+rVV10": -3.38, "optB88-vdW": -2.7, "RPBE": 0.7, "range": "4.08 eV, 171% of their mean size (0.68 eV without RPBE)", "signs": "differ, but only by RPBE's"}, "reaction_energy_eV": {"rev-vdW-DF2": -1.69, "r²SCAN+rVV10": -1.73, "optB88-vdW": -1.74, "RPBE": -2.4, "range": "0.71 eV, 38% of their mean size (0.05 eV without RPBE)", "signs": "agree"}, "rates": {"about": "By transition-state theory, at kT/h over the highest in free energy of the top and the two sides, with no tunnelling, diffusion or count of equivalent paths. Where two fragments meet, a constant is per site, and is to be multiplied by both coverages. The adsorbate's atoms vibrate harmonically on a rigid slab, with imaginary modes and those under 50 cm⁻¹ raised to that, which understates the entropy of what is loosely bound.", "°C": [200, 300, 400], "forward": {"rev-vdW-DF2_zero_point_change_to_the_top_eV": -0.06, "rev-vdW-DF2_prefactor_over_the_top_at_300_°C_per_s": "1.1e+13", "log10_rate_constant_per_s": {"rev-vdW-DF2": [8.8, 9.6, 10.1], "r²SCAN+rVV10": [8.2, 9.1, 9.7], "optB88-vdW": [8.6, 9.4, 10.0], "RPBE": [9.4, 10.1, 10.6], "range": [1.2, 1.0, 0.9], "range_without_RPBE": [0.6, 0.5, 0.4]}}, "backward": {"rev-vdW-DF2_zero_point_change_to_the_top_eV": -0.11, "rev-vdW-DF2_prefactor_over_the_top_at_300_°C_per_s": "1.1e+12", "log10_rate_constant_per_s": {"rev-vdW-DF2": [-9.6, -5.8, -3.1], "r²SCAN+rVV10": [-10.6, -6.6, -3.8], "optB88-vdW": [-10.3, -6.4, -3.6], "RPBE": [-16.5, -11.5, -8.0], "range": [6.9, 5.7, 4.9], "range_without_RPBE": [1.0, 0.8, 0.7]}}, "from_the_gas": {"about": "Of an ideal gas that is trapped at every collision, and then either leaves or takes this step, on 15 sites a nm².", "collisions_per_site_and_s_at_10_Pa": [4600.0, 4200.0, 3900.0], "log10_chance_per_collision": {"rev-vdW-DF2": [0.0, 0.0, 0.0], "r²SCAN+rVV10": [0.0, 0.0, 0.0], "optB88-vdW": [0.0, 0.0, 0.0], "RPBE": [-11.9, -10.8, -10.0], "range": [11.9, 10.8, 10.0], "range_without_RPBE": [0.0, 0.0, 0.0]}}}, "in_rev-vdW-DF2": {"apart": {"Rh(EtCp)(cod)*": "Rh to 5 Rh; C to 1 Rh (×5)", "Rh(cod)*": "Rh to 5 Rh", "(EtCp)*": "C to 1 Rh (×5)"}, "along_the_path": {"before": {"eV_against_the_top_on_the_structures_mesh": -0.02, "parting_Rh1–C16_Å": 2.19, "bonded": "Rh to 5 Rh; C to 1 Rh (×5); C to 2 Rh; H to 1 Rh (×2)"}, "top": {"eV_against_the_top_on_the_structures_mesh": 0.0, "parting_Rh1–C16_Å": 2.27, "bonded": "Rh to 5 Rh; C to 1 Rh (×5); C to 2 Rh; H to 1 Rh (×2)"}, "after": {"eV_against_the_top_on_the_structures_mesh": -1.49, "parting_Rh1–C16_Å": 3.37, "bonded": "Rh to 5 Rh; C to 1 Rh (×7); H to 1 Rh"}}, "at_the_top": {"bonds_to_the_slab_Å": {"Rh1–Rh(s)": [2.67, 2.71, 2.71, 2.73, 2.74], "C9–Rh(s)": [2.17], "C10–Rh(s)": [2.3, 2.4], "C12–Rh(s)": [2.06], "C14–Rh(s)": [2.4], "H23–Rh(s)": [2.01], "C28–Rh(s)": [2.1], "C30–Rh(s)": [2.38], "H31–Rh(s)": [1.9]}, "own_bonds_Å": {"C2–C6": 1.53, "C6–C9": 1.51, "C9–C10": 1.47, "C10–C12": 1.47, "C12–C14": 1.46, "Rh1–C16": 2.27, "C9–C16": 1.49, "C14–C16": 1.47, "Rh1–C18": 2.22, "Rh1–C20": 2.32, "C18–C20": 1.4, "C20–C22": 1.51, "C22–C25": 1.54, "C25–C28": 1.51, "Rh1–C30": 2.28, "C28–C30": 1.48, "C30–H31": 1.15, "C30–C32": 1.53, "C18–C35": 1.52, "C32–C35": 1.54}, "bader_charge_e": -0.2, "bader_charges_e": {"Rh1": 0.23, "C2": 0.03, "C6": 0.04, "C9": -0.06, "C10": -0.15, "C12": -0.1, "C14": -0.1, "C16": -0.1, "C18": -0.08, "C20": -0.08, "C22": 0.03, "C25": 0.05, "C28": -0.09, "C30": -0.15, "C32": 0.06, "C35": 0.04}, "work_function_eV": {"clean": 5.14, "with_it": 4.08}, "d_band_centre_of_the_bonded_atoms_when_clean_eV": -1.72, "largest_move_of_a_slab_atom_Å": 0.31, "wavenumbers_cm-1": "146i 54 72 82 85 96 101 119 129 137 155 182 195 208 214 233 242 278 285 297 304 326 336 349 378 456 495 523 555 561 602 622 667 672 720 733 747 751 768 770 785 808 839 844 848 870 882 923 928 938 943 948 955 988 1002 1015 1024 1036 1059 1088 1112 1127 1133 1155 1164 1186 1186 1197 1210 1254 1256 1263 1267 1276 1294 1299 1308 1311 1315 1342 1351 1352 1370 1384 1423 1426 1439 1443 1454 1481 2343 2607 2801 2834 2871 2876 2884 2897 2912 2933 2939 2960 2968 2978 2981 2990 2996 3007 3024 3085 3105", "structure_Å": "Rh1 0.00 0.00 1.01; C2 -0.04 4.26 3.46; H3 -0.93 4.84 3.74; H4 0.85 4.82 3.78; H5 -0.05 3.32 4.03; C6 -0.02 4.02 1.95; H7 0.00 4.99 1.43; H8 -0.96 3.52 1.62; C9 1.16 3.18 1.50; C10 2.52 3.71 1.60; H11 2.69 4.71 2.04; C12 3.44 2.59 1.85; H13 4.32 2.68 2.49; C14 2.64 1.36 1.81; H15 3.03 0.47 2.30; C16 1.21 1.73 1.83; H17 0.68 1.51 2.77; C18 0.67 -0.78 2.98; H19 1.71 -0.46 3.05; C20 0.43 -1.93 2.22; H21 1.28 -2.34 1.66; C22 -0.61 -2.96 2.59; H23 -0.61 -3.75 1.80; H24 -0.21 -3.50 3.47; C25 -2.05 -2.51 2.88; H26 -2.71 -3.37 2.74; H27 -2.15 -2.21 3.95; C28 -2.53 -1.37 2.00; H29 -3.63 -1.35 1.94; C30 -1.95 -0.02 2.18; H31 -2.77 0.75 1.91; C32 -1.49 0.43 3.57; H33 -2.33 0.31 4.28; H34 -1.29 1.51 3.52; C35 -0.24 -0.30 4.10; H36 0.32 0.37 4.76; H37 -0.53 -1.16 4.73; Rh(s) -0.14 1.43 -1.31; Rh(s) 0.42 -1.20 -1.38; Rh(s) 2.27 0.56 -0.42; Rh(s) -2.33 1.04 0.08; Rh(s) -1.86 -1.65 0.04; Rh(s) 1.70 3.25 -0.61; Rh(s) 3.57 5.03 0.04; Rh(s) 4.24 2.33 -0.03; Rh(s) -1.28 -4.32 -0.02"}}, "notes": ["Whatever has over nine atoms other than H is in a wider cell than the rest. Each energy is taken against its own cell's clean slab.", "In RPBE the reactant lies above the free molecule at this structure, so that method's rates here mean little."], "doubts": ["Some of these results are doubtful; see the notes after them."], "notes_on_the_results": {"doubts": ["Rh(EtCp)(cod)* has a ring that lies on the slab, and holds its Rh by only one carbon, so it's well on the way to splitting."]}, "run_times": ["a search for a fragment's poses with the learned potential PET-MAD (157 atoms): 3,440 s on 16 vCPUs (AMD EPYC).", "a search for a step's saddles with the learned potential PET-MAD, 2 runs (157 atoms): 2,166 to 2,985 s each on 16 vCPUs (Intel Xeon).", "rev-vdW-DF2 search for a saddle and its ends in our DFT code, with the learned potential PET-MAD choosing the steps, 2 runs (157 atoms): 4,606 to 13,970 s each on 16 vCPUs (AMD EPYC, Intel Xeon).", "rev-vdW-DF2 relaxation of a slab in our DFT code (120 atoms): 124 s on 16 vCPUs (AMD EPYC).", "rev-vdW-DF2 single point on a slab in our DFT code, with a search for lower electronic states, 3 runs (120 to 157 atoms): 92 to 1,400 s each on 16 vCPUs (AMD EPYC, Intel Xeon).", "r²SCAN+rVV10 single point on a slab in our DFT code, with a search for lower electronic states, 2 runs (120 to 157 atoms): 231 to 647 s each on 16 vCPUs (AMD EPYC, Intel Xeon).", "optB88-vdW single point on a slab in our DFT code, with a search for lower electronic states, 2 runs (120 to 157 atoms): 150 to 153 s each on 16 vCPUs (AMD EPYC).", "RPBE single point on a slab in our DFT code, with a search for lower electronic states, 2 runs (120 to 157 atoms): 76 to 142 s each on 16 vCPUs (AMD EPYC, Intel Xeon).", "searches for saddles and their ends with a learned potential, and not DFT (157 atoms): 33 s on one shared H100.", "rev-vdW-DF2 force constants of an adsorbate by finite differences in our DFT code, 7 runs (157 atoms): 1,620 to 4,191 s each on 16 vCPUs (AMD EPYC, Intel Xeon)."]}